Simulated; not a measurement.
{"formula": "Bi2VO5", "space_group": "Ama2", "property": "piezoelectric response", "method": {"name": "r²SCAN+U (U = 1 eV on V), from the Berry phases and stresses of strained cells, the Born charges and the vibrations at Γ, at 0 K", "program": "dft", "known_error": "In our tests of r²SCAN on three crystals like wurtzite, d₃₃ was 2 to 20% from the measured one, and a soft crystal's coefficients, or those whose electrons' and atoms' parts largely cancel, can be much further off; none of those tests was on a magnet."}, "notes": ["The values leave out spin–orbit coupling.", "The remaining notes are on the crystal's structure and ground state.", "r²SCAN+U can choose the wrong magnetic order, or give one to a crystal that really has none.", "A U can give moments to a compound with one d electron that really has none, as it does the metal SrVO₃, and VO₂, whose ions really pair.", "With a U, an order of the d orbitals can distort a crystal far more than it really does."], "caution": "The crystal's structure or ground state is in some doubt; see the notes after the results.", "values": {"largest_longitudinal_e_C_per_m2": null, "largest_longitudinal_d_pC_per_N": null, "largest_shear_d_pC_per_N": null, "size_of_hydrostatic_d_pC_per_N": null, "largest_longitudinal_g_mV_m_per_N": null, "largest_thickness_coupling_k2_percent": null, "largest_shear_thickness_coupling_k2_percent": null, "largest_clamped_film_e31f_C_per_m2": null, "largest_harvesting_figure_GPa": null, "e_C_per_m2": null, "d_pC_per_N": null}, "structure": {"cell": {"a": 5.407, "b": 15.204, "c": 16.37}, "sites": [["Bi", "4b", 0.25, 0.0754, 0], ["Bi", "4b", 0.25, 0.0792, 0.3237], ["Bi", "4b", 0.25, 0.1043, 0.6643], ["Bi", "4b", 0.25, 0.412, 0.6656], ["Bi", "4b", 0.25, 0.4143, 0.3231], ["Bi", "4b", 0.25, 0.4181, 0.9978], ["V", "4b", 0.25, 0.2494, 0.4999], ["V", "4b", 0.25, 0.2525, 0.8414], ["V", "4b", 0.25, 0.2641, 0.1622], ["O", "4a", 0, 0, 0.0823], ["O", "4a", 0, 0, 0.2404], ["O", "4a", 0, 0, 0.4023], ["O", "4a", 0, 0, 0.5685], ["O", "4a", 0, 0, 0.7539], ["O", "4a", 0, 0, 0.9208], ["O", "4b", 0.25, 0.1542, 0.1646], ["O", "4b", 0.25, 0.3552, 0.5173], ["O", "4b", 0.25, 0.3567, 0.7985], ["O", "8c", 0.0032, 0.1979, 0.577], ["O", "8c", 0.0026, 0.2452, 0.4102], ["O", "8c", 0.0073, 0.3059, 0.2413]], "relaxed_in": "r²SCAN+U (U = 1 eV on V)", "starting_structure": "a calculated one from the Materials Project"}, "ground_state": {"method": "r²SCAN+U", "program": "dft", "energy_above_hull_meV_per_atom": 112, "magnetic_order": "ferromagnetic", "kind_of_order_is_decided_in_this_method": false}, "notes_on_the_results": {"notes": ["No reliable coefficients were found. A vibration at Γ is imaginary, at 159i cm⁻¹, so in r²SCAN+U the crystal would distort, unless zero-point motion or heat holds it. The response to a strain is given only at a minimum. That vibration's kinetic energy is 81% O and 17% V. Moving the atoms along the vibration at 159i cm⁻¹ would lower the space group to Cc.", "The remaining notes are on the crystal's structure and ground state.", "The crystal's relaxation began in space group Cmcm with 48 atoms in the primitive cell, and didn't keep that symmetry.", "The magnetic order is undecided, since an order that lay near or below parallel spins in rougher runs has no final run on this structure.", "The ground state's band edges weren't searched for again with spin–orbit coupling, so its gap with that may be too wide."]}, "run_times": {"this_property": ["r²SCAN+U finite-difference Γ-point phonons with their ground state (48 atoms, 40 k-points, spin-polarised): 54 min on 16 vCPUs (AMD EPYC).", "r²SCAN+U single point with Berry-phase polarisation, 85 runs (48 atoms, 112 k-points, spin-polarised): 85 s to 10 min each on 16 vCPUs, summing to 4.3 h.", "HSE06 single point (48 atoms, 12 k-points, spin-polarised): 16 min on 16 vCPUs (AMD EPYC).", "HSE06 DFPT permittivity and Born charges with their ground state (48 atoms, 12 k-points, further k-points of its own for the field's response, spin-polarised): 20 min on 32 vCPUs (AMD EPYC).", "Together these used 97 vCPU-hours."]}}